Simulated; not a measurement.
{"formula": "CuNiFe4O8", "space_group": "C2/m", "property": "band gap", "method": {"name": "HSE06, without phonons or spin–orbit coupling", "program": "dft", "known_error": "In our tests on 44 magnetic insulators of 3d metals, HSE06 missed the measured gap, mostly an edge of absorption, by 0.7 eV on average, and was usually too wide."}, "notes": ["The remaining notes are on the crystal's structure and ground state.", "r²SCAN binds monovalent Cu in oxides too weakly against divalent Cu and the metal, by about 0.1 eV for each Cu atom in our test against measurement. So it makes Cu₂O unstable against CuO and Cu, though the real one is stable.", "r²SCAN+U can choose the wrong magnetic order, or give one to a crystal that really has none."], "values": {"band_gap_eV": 2.48, "gap_type": "direct", "valence_top_at": "Γ", "conduction_bottom_at": "Γ", "least_direct_gap_eV": 2.48, "sizes_of_the_largest_moments_within_atomic_spheres_μB": {"Fe": 4.0, "Ni": 1.67, "Cu": 0.72}}, "structure": {"cell": {"a": 10.383, "b": 5.872, "c": 5.84, "beta": 124.52}, "sites": [["Cu", "2a", 0, 0, 0], ["Ni", "2c", 0, 0, 0.5], ["Fe", "4e", 0.25, 0.25, 0], ["Fe", "4i", 0.3843, 0, 0.6388], ["O", "4i", 0.2452, 0, 0.7548], ["O", "4i", 0.2695, 0, 0.2504], ["O", "8j", 0.0119, 0.2356, 0.7718]], "relaxed_in": "r²SCAN+U (U = 2.4 eV on Ni and 2.5 eV on Fe)", "starting_structure": "a calculated one from the Materials Project"}, "ground_state": {"method": "r²SCAN+U", "program": "dft", "energy_above_hull_meV_per_atom": 20, "band_gap_eV": 0.85, "magnetic_order": "ferrimagnetic"}, "notes_on_the_results": {"notes": ["Both edges belong to the minority spin."]}, "run_times": {"this_property": ["HSE06 single point with band energies (14 atoms, 48 k-points, bands at 2 k-points, spin-polarised): 36 s on 16 vCPUs (AMD EPYC)."]}}